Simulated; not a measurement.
{"formula": "Zn2In2S5", "space_group": "P6_3mc", "property": "phonon spectrum", "method": {"name": "harmonic phonons by finite displacements in r²SCAN+rVV10", "program": "Our DFT code for the forces and phonopy 4.13 for the interpolation, with our own scripts for the force constants and sums", "known_error": "In our tests of r²SCAN, 11 of 136 crystals with a measured structure had an imaginary mode, and in 7 crystals whose lowest mode was at 20i to 73i cm⁻¹, VASP's lay within 9 cm⁻¹ of it."}, "notes": ["The force constants are from frozen waves at 4 distinct wavevectors, on a superlattice that is at least 7 Å across. One 10.5 Å across wasn't run, since it might have passed our limits on one calculation's memory, time or number of runs.", "The LO–TO splitting is from Born charges and ε∞ found by perturbation theory in our DFT code with r²SCAN.", "The dispersion's lines are in the reciprocal axes of the conventional cell, and run from Γ up to the wave that doubles the primitive cell. A point with * is interpolated, which is least sure for the lowest branches, and can make a real mode imaginary. At ζ = 0 the longitudinal modes have their shift for that direction. On a superlattice under 10 Å across, a low mode with * can be off by half or more, as one was in our test of HfVGe. Here the interpolation may well make the lowest modes too soft.", "Wavevectors q are in the reciprocal axes of the conventional cell."], "caution": "Some of these results are doubtful; see the notes after them.", "structure": {"cell": {"a": 3.864, "c": 30.315}, "sites": [["Zn", "2b", "1/3", "2/3", 0], ["Zn", "2b", "1/3", "2/3", 0.2538], ["In", "2a", 0, 0, 0.3763], ["In", "2b", "1/3", "2/3", 0.6433], ["S", "2b", "1/3", "2/3", 0.1096], ["S", "2b", "1/3", "2/3", 0.3273], ["S", "2b", "1/3", "2/3", 0.5207], ["S", "2b", "1/3", "2/3", 0.7255], ["S", "2b", "1/3", "2/3", 0.919]], "relaxed_in": "r²SCAN+rVV10", "starting_structure": "a calculated one from the Materials Project"}, "values": {"has_imaginary_modes": null, "highest_frequency_cm-1": 410, "optical_frequencies_at_gamma_cm-1": [19, 19, 22, 22, 33, 33, 43, 43, 43, 47, 47, 50, 50, 51, 51, 68, 94, 117, 129, 169, 169, 169, 169, 183, 184, 195, 220, 229, 229, 229, 229, 232, 232, 232, 232, 262, 264, 294, 294, 294, 294, 306, 306, 306, 306, 308, 328, 338, 345, 401, 410], "frequencies_at_zone_boundary_cm-1": {"A": [11, 11, 11, 11, 26, 26, 29, 29, 29, 29, 45, 45, 45, 45, 51, 51, 51, 51, 82, 82, 124, 124, 169, 169, 169, 169, 184, 184, 220, 220, 229, 229, 229, 229, 232, 232, 232, 232, 264, 264, 294, 294, 294, 294, 306, 306, 306, 306, 328, 328, 345, 345, 410, 410], "M": [32, 37, 60, 60, 61, 61, 70, 70, 77, 77, 83, 83, 87, 89, 104, 108, 127, 129, 135, 136, 163, 165, 181, 182, 182, 182, 220, 220, 239, 239, 248, 249, 253, 254, 274, 275, 284, 285, 290, 290, 299, 300, 309, 309, 313, 314, 322, 322, 334, 334, 353, 353, 374, 374], "L": [35, 35, 61, 61, 61, 61, 70, 70, 77, 77, 83, 83, 88, 88, 106, 106, 128, 128, 135, 135, 164, 164, 182, 182, 182, 182, 220, 220, 239, 239, 249, 249, 254, 254, 275, 275, 285, 285, 290, 290, 299, 299, 309, 309, 314, 314, 322, 322, 334, 334, 353, 353, 374, 374]}, "dispersion_cm-1": {"(ζ, 0, 0)": {"ζ = 0": [0, 0, 0, 19, 19, 22, 22, 33, 33, 43, 43, 43, 47, 47, 50, 50, 51, 52, 68, 93, 117, 129, 169, 169, 169, 176, 183, 184, 195, 220, 229, 229, 229, 231, 232, 232, 232, 256, 262, 264, 294, 294, 294, 301, 306, 306, 306, 308, 328, 334, 338, 345, 401, 410], "ζ = 1/4*": [19, 29, 44, 45, 52, 53, 54, 64, 65, 65, 70, 71, 76, 89, 93, 100, 118, 120, 123, 126, 132, 135, 167, 168, 177, 177, 191, 191, 220, 220, 239, 239, 242, 242, 261, 261, 268, 269, 278, 279, 296, 298, 301, 301, 314, 314, 317, 318, 327, 328, 341, 342, 385, 385], "ζ = 1/2": [32, 37, 60, 60, 61, 61, 70, 70, 77, 77, 83, 83, 87, 89, 104, 108, 127, 129, 135, 136, 163, 165, 181, 182, 182, 182, 220, 220, 239, 239, 248, 249, 253, 254, 274, 275, 284, 285, 290, 290, 299, 300, 309, 309, 313, 314, 322, 322, 334, 334, 353, 353, 374, 374]}, "(ζ, ζ, 0)": {"ζ = 0": [0, 0, 0, 19, 19, 22, 22, 33, 33, 43, 43, 43, 47, 47, 50, 50, 51, 52, 68, 93, 117, 129, 169, 169, 169, 176, 183, 184, 195, 220, 229, 229, 229, 231, 232, 232, 232, 256, 262, 264, 294, 294, 294, 301, 306, 306, 306, 308, 328, 334, 338, 345, 401, 410], "ζ = 1/3": [23, 23, 59, 59, 81, 81, 96, 96, 99, 99, 101, 101, 110, 110, 118, 118, 126, 126, 144, 144, 153, 153, 158, 158, 215, 215, 216, 216, 228, 228, 269, 269, 274, 274, 275, 275, 275, 275, 285, 285, 296, 296, 310, 310, 316, 316, 338, 338, 340, 340, 349, 349, 370, 370], "ζ = 1/2": [32, 37, 60, 60, 61, 61, 70, 70, 77, 77, 83, 83, 87, 89, 104, 108, 127, 129, 135, 136, 163, 165, 181, 182, 182, 182, 220, 220, 239, 239, 248, 249, 253, 254, 274, 275, 284, 285, 290, 290, 299, 300, 309, 309, 313, 314, 322, 322, 334, 334, 353, 353, 374, 374]}, "(0, 0, ζ)": {"ζ = 0": [0, 0, 0, 19, 19, 22, 22, 33, 33, 43, 43, 43, 47, 47, 50, 50, 51, 51, 68, 94, 117, 129, 169, 169, 169, 169, 183, 185, 220, 220, 229, 229, 229, 229, 232, 232, 232, 232, 263, 264, 294, 294, 294, 294, 306, 306, 306, 306, 328, 328, 345, 345, 410, 410], "ζ = 1/4*": [5, 5, 13, 16, 16, 25, 25, 32, 32, 38, 44, 44, 46, 46, 50, 50, 51, 51, 73, 90, 120, 128, 169, 169, 169, 169, 183, 185, 220, 220, 229, 229, 229, 229, 232, 232, 232, 232, 263, 263, 294, 294, 294, 294, 306, 306, 306, 306, 328, 328, 345, 345, 410, 410], "ζ = 1/2": [11, 11, 11, 11, 26, 26, 29, 29, 29, 29, 45, 45, 45, 45, 51, 51, 51, 51, 82, 82, 124, 124, 169, 169, 169, 169, 184, 184, 220, 220, 229, 229, 229, 229, 232, 232, 232, 232, 264, 264, 294, 294, 294, 294, 306, 306, 306, 306, 328, 328, 345, 345, 410, 410]}}, "density_of_states": {"bin_width_cm-1": 25, "percent_of_modes": [2, 4, 10, 9, 6, 7, 5, 5, 4, 7, 9, 10, 9, 8, 2, 2, 0], "percent_imaginary": 0.6}, "mean_frequency_cm-1": null, "zero_point_energy_meV_per_atom": null, "vibrational_entropy_J_per_K_mol_atoms": null, "isochoric_heat_capacity_J_per_K_mol_atoms": null}, "ground_state": {"method": "r²SCAN+rVV10", "program": "our DFT code", "energy_above_hull_meV_per_atom": 85, "magnetic_order": "none"}, "notes_on_the_results": {"notes": ["It isn't settled whether any mode is imaginary. Although no mode is imaginary at the wavevectors that were calculated, the interpolation makes 0.6% of the modes between them imaginary, down to 23i cm⁻¹. Calculated directly at K, where it gave 23i, the lowest mode is 23 cm⁻¹. The interpolation dips at q = (1/8, 0, 0) too, where there is no direct result.", "The optical frequencies at Γ are without the shift of the longitudinal modes, which takes none above the highest.", "The zone's boundary is listed only where a wave doubles the cell. The softest mode there has 45% of its kinetic energy on In, 31% on S and 25% on Zn, and moves the atoms mostly perpendicular to c.", "The sums over the modes don't count as values, since they need every mode to be real, which is in doubt. With every imaginary mode, which is 0.6% of all, taken as a real one of the same size, the sums over the zone give a mean frequency of 198 cm⁻¹, a zero-point energy of 36.8 meV per atom, and at 298 K an entropy of 32.6 and a heat capacity of 22.7 J/(K·mol of atoms). The lowest gap in the spectrum runs from 353 to 370 cm⁻¹.", "The remaining notes are on the crystal's structure and ground state.", "In r²SCAN+rVV10, a gap as narrow as this crystal's is often half the real one, or less."]}, "run_times": {"this_property": ["Our DFT code, r²SCAN+rVV10 single point, 74 runs: from 15 s (18 atoms, 216 k-points) to 3.4 min (54 atoms, 72 k-points) on 16 vCPUs, summing to 77 min.", "Our DFT code, r²SCAN DFPT permittivity and Born charges with their ground state (18 atoms, 200 k-points, further k-points of its own for the field's response): 6 s on one H100 GPU.", "phonopy, phonon spectrum and thermal properties from given force constants (18 atoms): 3 s on 4 vCPUs (AMD EPYC).", "phonopy, phonon density of states from given force constants (18 atoms): 2 s on 4 vCPUs (AMD EPYC).", "phonopy, phonon dispersion from given force constants (18 atoms): 1 s on 4 vCPUs (AMD EPYC).", "Together these used 21 vCPU-hours and 6 s of an H100."]}}